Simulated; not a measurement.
{"formula": "RbLiAmO3", "space_group": "Cmcm", "property": "orbital make-up of the electronic states", "method": {"name": "r²SCAN, with Löwdin's projections of the states", "program": "our DFT code", "known_error": "In our tests on 61 crystals, our DFT code and VASP agreed within 0.05 eV on a centre and 1 point on a share nine times in ten, but another choice of orbitals often changes a share by 10 to 60% of itself, and typically moves a centre by 0.1 eV, or by 0.3 for an early metal's d and 0.7 for a metal's p."}, "notes": ["Our DFT code projects the states on free atoms' orbitals, made orthogonal by Löwdin's method, and our own script averages over energy, so counts and shares are approximate.", "A shell's centre is the mean energy of the middle 80% of its filled states, over all its element's atoms, and its marks are the means around their 10% and 90% points. Its count includes its share of the bonds, so a formally empty shell has one too.", "What a shell has below the lowest energy that is counted, as in the 2s bands of N, O and F, is left out, so its count can be short.", "Energies are from the Fermi level, and states are counted down to −12 eV, or −17 for Rb 4p. A shell may have gaps between its marks, so its centre is a mean and needn't be a level. Weight in a distant band can pull a mark far out, and the centre too.", "In reality the 5f states of Am are much changed by spin–orbit coupling and by correlation, which are left out, so their figures are only a rough guide.", "Densities of states are of both spins, and are converged to about 5%, except beside narrow peaks and in dips. Those at the Fermi level are averaged over about 0.1 eV, so beside a steep edge they take in its tail.", "The empty d shell of Rb isn't projected on, though those of Ca, Sr and Ba are. So the other atoms' figures take in part of that weight, and can read up to about a fifth higher than they would beside one of those three.", "The rest of the states lies in shells that aren't named, such as most elements' outer s, or in no orbital, as between the atoms. Most metals' empty p shells aren't projected on, so their neighbours' counts and shares take in part of that weight.", "The d shell of Am is wide enough to take in part of the neighbours' states, so its weight in the filled states and at the Fermi level can be too high.", "These states are calculated without spin–orbit coupling, which would split Rb 4p.", "The remaining notes are on the crystal's structure and ground state.", "Nearly all the compounds of Am from which the hull is built are copies of like elements' compounds, so a missing competing phase is likelier than usual.", "A partly filled 5f shell has several states in r²SCAN, and a calculation can end in one that is up to 0.1 eV per atom above the lowest, with another gap and another ranking of the magnetic orders. In our tests against measurement, r²SCAN bound trivalent americium too weakly, by about 0.8 eV for each Am atom, and tetravalent by 0.4. So it can make americium divalent where it really isn't.", "r²SCAN can give a metal moments that are too large, or that the real one lacks, and can choose the wrong order."], "caution": "The crystal's structure or ground state is in some doubt; see the notes after the results.", "values": {"filled_shells": {"Rb 4p": {"electrons_per_atom": 5.9, "centre_eV": -11.38, "lower_mark_eV": -11.8, "upper_mark_eV": -11.1}, "Am 6d": {"electrons_per_atom": 1.4, "centre_eV": -4.08, "lower_mark_eV": -5.2, "upper_mark_eV": -2.9}, "Am 5f": {"electrons_per_atom": 6.0, "centre_eV": -1.55, "lower_mark_eV": -3.4, "upper_mark_eV": -0.5}, "O 2p": {"electrons_per_atom": 4.9, "centre_eV": -3.38, "lower_mark_eV": -4.5, "upper_mark_eV": -2.3}}, "states_at_the_fermi_level_per_eV_per_atom": 0.27, "mean_states_per_eV_per_atom_in_ranges_from_the_fermi_level": {"−1.5 to 0 eV": 0.54, "−0.3 to 0 eV": 0.23, "0 to 0.3 eV": 0.25, "0 to 1.5 eV": 0.22}, "shares_at_the_fermi_level_percent": {"Am 5f": 72, "O 2p": 21, "Am 6d": 3, "the rest": 4}, "states_at_the_fermi_level_per_eV_per_atom_of_its_element": {"Am 6d": 0.045, "Am 5f": 1.16, "O 2p": 0.11}}, "structure": {"cell": {"a": 3.517, "b": 12.221, "c": 8.91}, "sites": [["Rb", "4c", 0, 0.2666, 0.25], ["Li", "4c", 0, 0.5424, 0.25], ["Am", "4a", 0, 0, 0], ["O", "4c", 0, 0.9662, 0.25], ["O", "8f", 0, 0.3948, 0.5541]], "relaxed_in": "r²SCAN", "starting_structure": "a guess, made by putting other elements into another crystal's structure, with its cell estimated from like compounds, by learned potentials and a fit to DFT's volumes"}, "ground_state": {"method": "r²SCAN", "program": "our DFT code", "energy_above_hull_meV_per_atom": 0, "magnetic_order": "ferromagnetic", "kind_of_order_is_decided_in_this_method": false}, "notes_on_the_results": {"notes": ["Within 1.5 eV of the Fermi level the density of states, per eV and atom and averaged over about 0.1 eV, is highest (1.23) at −1.10 eV. It stays above half of that from −1.38 to −0.78 eV. Within 1.5 eV of the Fermi level it is lowest (0.000) at the upper end of that range.", "The remaining notes are on the crystal's structure and ground state.", "The ground state's moments on americium are the spins alone, without the orbital moments that spin–orbit coupling brings. The real moments on americium, and their order, may be quite different, or they may vanish.", "The magnetic order is undecided, since the lowest states are too close to rank with confidence.", "r²SCAN puts the filled 5f levels of americium too high and the empty ones too low, which can close a gap, and then makes its magnetic order unreliable. Such salts are usually insulators, so the real crystal may well have a gap."]}, "run_times": {"this_property": ["Our DFT code, r²SCAN single point with density of states (12 atoms, 484 k-points, 2,888-point k-mesh for the density of states, spin-polarised): 2.2 min on 16 vCPUs (Intel Xeon)."]}}